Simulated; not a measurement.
{"formula": "Rb2PdPu3O12", "space_group": "C2/m", "property": "relaxed structure and formation energy", "method": {"name": "r²SCAN", "program": "dft", "known_error": "On compounds of Pa to Cm in our tests, with or without rVV10, it missed over 50 measured formation enthalpies by 0.07 to 0.08 eV per atom and 147 volumes by 2.2% on average."}, "notes": ["A learned potential took the relaxation's first steps, and DFT finished it. No distortion of lower symmetry was looked for, except any that an order of spins or orbitals brings, so the crystal may be unstable against one.", "The values with spin–orbit coupling rest on a further run, with no atom moved and the spins started along c. All the others leave it out. With Pa to Cm we haven't tested the coupling's effect on the formation energy against measurement, and it can differ much between functionals and between programs.", "The hull is built from a list of measured and predicted phases of these elements, in the same method. Most of those were relaxed by a learned potential and then loosely by DFT, which in a few left the potential's cell as it was.", "In our tests the cohesive energies of 22 transition metals missed by 0.4 eV per atom on average, and a compound carries its elements' errors in proportion.", "In our tests the cohesive energies of Th to Cm missed by up to 1 eV per atom.", "The density takes Pu's mass number as 244.", "A label such as Pu1 counts that element's sites, in the structure's order.", "The formation energy is relative to bcc Rb, fcc Pd (ferromagnetic in r²SCAN, unlike the real metal; the moments lower that metal by about 10 meV per Pd atom), distorted δ-Pu (not its usual form, antiferromagnetic in r²SCAN, unlike the real metal) and O₂ molecules.", "Our list of phases has no other structure of this formula, so none was compared.", "A partly filled 5f shell has several states in r²SCAN, and a calculation can end in one that is up to 0.1 eV per atom above the lowest, with another gap and another ranking of the magnetic orders. An order of the 5f electrons can distort a crystal far more here than it really does: in our tests it strained a cubic one by 3.5%.", "The moments on plutonium are the spins alone, without the orbital moment, which opposes the spin and is usually as large or larger. The real moments on plutonium, and their order, may be quite different, or they may vanish.", "Plutonium has no stable isotope, so this crystal is radioactive.", "Without a U, r²SCAN can turn an insulating oxide or halide with moments into a metal.", "r²SCAN can give a metal moments that are too large, or that the real one lacks, and can choose the wrong order."], "caution": "Some of these results are doubtful; see the notes after them.", "values": {"formation_energy_eV_per_atom": -2.179, "energy_above_hull_meV_per_atom": 100, "cohesive_energy_eV_per_atom": 4.92, "band_gap_eV": 0.0, "states_at_fermi_level_per_eV_per_atom": 0.06, "unenhanced_sommerfeld_coefficient_mJ_per_K2_per_mol_of_atoms": 0.14, "density_g_per_cm3": 6.44, "volume_Å3_per_atom": 17.2, "magnetic_order": "ferrimagnetic", "kind_of_order_is_decided_in_this_method": false, "net_moment_μB_per_formula_unit": 4.0, "formation_energy_with_spin_orbit_eV_per_atom": -2.265, "band_gap_with_spin_orbit_eV": 0.0, "states_at_fermi_level_with_spin_orbit_per_eV_per_atom": 0.06, "dimensions_of_bonding": 3, "is_polar": false, "nearest_neighbours_Å": {"Pu–O": 1.91, "Pd–O": 1.97, "Rb–O": 3.18}, "neighbours": {"Rb": "16 O at 3.18 to 4.02 Å [2 more O at 4.06 Å]", "Pd": "6 O (2 at 1.97 and 4 at 2.03 Å) [PdO₆ octahedron, angles 85 to 95°]", "Pu1": "6 O at 1.99 Å [PuO₆ octahedron]", "Pu2": "6 O (2 at 1.91, 2 at 2.10 and 2 at 2.21 Å) [PuO₆ octahedron, uneven bonds, angles 87 to 93°]", "O1 and O3": "1 Pd at 1.97 to 2.03 Å, 1 Pu at 1.91 to 1.99 Å and 1 Rb at 3.18 to 3.33 Å", "O2": "2 Pu at 2.10 Å (136° apart) and 3 Rb (1 at 3.40, 1 at 3.73 and 1 at 3.78 Å)", "O4": "2 Pu at 1.99 and 2.21 Å (137° apart) and 2 Rb at 3.30 and 3.42 Å"}, "shortest_distances_of_other_pairs_Å": {"Pd–Pu": 3.68, "Pu–Pu": 3.89}, "lowest_mixture_of_other_formulas": [{"formula": "RbPuO4", "space_group": "P2_1/c", "share_of_atoms": 0.667, "formation_energy_eV_per_atom": -2.411, "structure_is_by_analogy": true}, {"formula": "PdO2", "space_group": "Pnnm", "share_of_atoms": 0.167, "formation_energy_eV_per_atom": -0.449, "structure_is_by_analogy": true}, {"formula": "PuO2", "space_group": "Fm-3m", "share_of_atoms": 0.167, "formation_energy_eV_per_atom": -3.581, "structure_is_from": "the Materials Project"}], "energy_above_that_mixture_meV_per_atom": 100}, "structure": {"cell": {"a": 12.491, "b": 7.784, "c": 7.467, "beta": 121.49}, "sites": [["Rb", "4i", 0.359, 0, 0.6119], ["Pd", "2a", 0, 0, 0], ["Pu", "2c", 0, 0, 0.5], ["Pu", "4e", 0.25, 0.25, 0], ["O", "4i", 0.0624, 0, 0.3027], ["O", "4i", 0.3225, 0, 0.0766], ["O", "8j", 0.1256, 0.1923, 0.0651], ["O", "8j", 0.1272, 0.1804, 0.6648]], "relaxed_in": "r²SCAN", "before_relaxation": {"source": "a calculated one from the Alexandria database", "space_group": "R-3m", "cell": {"a": 7.844, "c": 17.863}, "sites": [["Rb", "6c", 0, 0, 0.3716], ["Pd", "3a", 0, 0, 0], ["Pu", "9d", 0.5, 0, 0.5], ["O", "18h", 0.1283, 0.8717, 0.1917], ["O", "18h", 0.1283, 0.8717, 0.9385]]}}, "notes_on_the_results": {"notes": ["The states at the Fermi level are averaged over about 0.1 eV. Its bands overlap so little that this average may be what gives it most of them, so they and the Sommerfeld coefficient are only rough.", "The crystal's relaxation began in space group R-3m with 18 atoms in the primitive cell, and didn't keep that symmetry.", "Through its 6 O, Pd shares corners with 6 Pu. Through its 6 O, each Pu shares corners with 2 Pd and 4 Pu (Pu–O–Pu 136 to 137°). That count leaves out Rb.", "Against the structure on which the magnetic orders were first compared, the lowest one's relaxation strains the crystal by up to 1.3% and shifts atoms by up to 0.14 Å.", "The magnetic order is in doubt, since the runs that ranked the orders may have filled the orbitals differently.", "It has no gap, as the valence and conduction bands overlap, by at least 0.15 eV. r²SCAN puts the filled 5f levels of plutonium too high and the empty ones too low, which can close a gap, and then makes its magnetic order unreliable.", "With spin–orbit coupling it has no gap, as the valence and conduction bands, of both spins together, overlap by at least 0.13 eV. Without it there is none, as they overlap by at least 0.15 eV. The two overlaps come from different k-points, so a change in them needn't all be the coupling's."]}, "run_times": {"relaxation_and_ground_state": ["The learned potential PET-OMat, first guess at the structure, which DFT may not use (18 atoms): 9 s on 4 vCPUs (Intel Xeon).", "r²SCAN single point, 4 runs (18 atoms): from 43 s (4×4×4 k-mesh, light settings) to 62 s (4×4×4 k-mesh, spin-polarised, light settings) on 4 vCPUs (Intel Xeon), summing to 3.5 min.", "r²SCAN single point, 19 runs (spin-polarised): from 25 s (18 atoms, 4×4×4 k-mesh, light settings) to 4.8 min (36 atoms, 32 k-points, light settings) on 16 vCPUs, summing to 34 min.", "r²SCAN relaxation, 3 runs (spin-polarised): from 1.7 min (18 atoms, 5×5×5 k-mesh, 6 steps) to 16 min (36 atoms, 36 k-points, 12 steps) on 16 vCPUs, summing to 23 min.", "r²SCAN single point with band energies, 4 runs (18 atoms, 336 k-points, spin-polarised): from 1.9 min (bands at 35 k-points) to 3.1 min (bands at 30 k-points) on 16 vCPUs (Intel Xeon), summing to 9.9 min.", "r²SCAN single point with density of states (18 atoms, 60 k-points, 480-point k-mesh for the density of states, spin-polarised): 89 s on 16 vCPUs (Intel Xeon).", "r²SCAN+SOC single point with density of states (18 atoms, 60 k-points, 480-point k-mesh for the density of states): 25 min on 16 vCPUs (Intel Xeon).", "r²SCAN+SOC single point with band energies (18 atoms, 60 k-points, bands at 18 k-points): 3.9 min on 16 vCPUs (AMD EPYC).", "Together these used 26 vCPU-hours."]}}